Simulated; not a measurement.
{"material": "amorphous SiO₂/largely crystalline HfO₂ with an oxide layer of 75% Ba and 25% B", "family": "dipole layers between amorphous silica and largely crystalline hafnia", "design": {"dopant": "B", "codopant": "Ba", "share": 75}, "added_cations_1e14_per_cm2": {"B": 1.81, "Ba": 5.44}, "method": "Learned potentials made this structure. NEP89 quenched the two films, and PET-MAD relaxed them, and then, with every mass set to 25 u, melted the middle of the stack at 5000 K, held it at 3200 K for 4.5 ps, cooled it to 1400 K in 9 ps and then to 100 K, and relaxed it. r²SCAN at 500 eV (PAW, Γ point, dipole correction) then relaxed it for up to 12 steps, towards 0.12 eV/Å. Atoms tagged 0 stayed where the potentials put them, and those tagged 2 moved as one body. The undoped stacks' and crystalline oxides' values were calculated beforehand in the DFT code, with the same PAW files. A threshold shift is the vacuum step of a blank, which is the same stack with a layer of HfO₂, less this stack's.", "check_against_measurements": "This method missed its check: for six elements, differences between mean shifts were 0.32 V off, where 0.25 was allowed and predicting no change gives 0.44. That supports a large change's direction, and not its size. The other quantities are unchecked. No measured shift was compared for B. No measured shift was compared for Ba.", "limits": "There is no silicon channel, gate metal or fixed charge, and the layer was put at the interface by hand. The potentials have no explicit long-range electrostatics. PET-MAD's energies favour large dipoles more than r²SCAN's do, so it probably exaggerates differences between layers. The slab's free faces can set its gap. The melt's height is fixed by an assumed volume for each oxide, which the added thickness mostly repeats.", "note": "This is one small glass. Its step scatters from glass to glass by 0.6 to 1.2 V, depending on the layer, so only the mean of many is a prediction. A state's shares are as the DFT code divides it among the atoms, and another division would give other shares.", "zero_of_the_shifts": "The blank only adds HfO₂ to HfO₂, which should shift nothing, yet its vacuum step lies 0.26 ± 0.05 V from that of the stack with no layer, for an unknown cause. So the zero of these shifts is unsure by about that much, and those from the blank were mostly more negative than the measured ones.", "threshold_shift_of_all_cells_V": {"mean": -1.201, "standard_error": 0.093, "cells": 127, "mean_from_the_stack_with_no_layer": -0.94}, "r2SCAN": {"vacuum_step_hafnia_less_silica_eV": -0.709, "slab_gap_eV": 4.193, "highest_filled_state_shares": {"Si": 0.04, "O": 0.93, "Hf": 0.01, "Ba": 0.02, "B": 0.0}, "lowest_empty_state_shares": {"Si": 0.06, "O": 0.63, "Hf": 0.1, "Ba": 0.19, "B": 0.02}, "threshold_shift_V": -0.687, "largest_force_left_eV_per_angstrom": 0.071, "dopants": {"B": {"effective_coordination_number": 2.91, "oxygen_bond_angstrom": 1.378, "share_of_its_oxygens_on_Si": 0.17, "share_of_its_oxygens_on_Hf": 0.5}, "Ba": {"effective_coordination_number": 5.36, "oxygen_bond_angstrom": 2.692, "share_of_its_oxygens_on_Si": 0.44, "share_of_its_oxygens_on_Hf": 0.48}}, "Si_O_Si_bridges": 45, "oxygens_on_one_Si": 6, "O_O_bonds": 0}, "structure_from_the_learned_potentials": {"cell_angstrom": [10.5, 10.5, 29.0], "elements": "Si O O Si O O O O O O O O O O Si O O O O Si O Si O Si O O O Si O O Si O Si Si O O O O O Si O O Si Si Si Si Si O O O O O O Si Si O O O Si Si Si Si O O O O O O Si Si O O O O Hf O O Hf Hf O O Hf O O O O O Hf Hf O O Hf Hf O O Hf O O O O O Hf O O O Hf Hf Hf O O Hf O O O Hf O O O O O O O O Hf O Hf Hf Hf Hf O O O O O O O O Hf Hf Hf Hf O O O Ba Ba Ba O Ba B O O Ba O O Ba O O B O O", "tags": "10011111001101001000000010101101100110010001010000011001001111001111100122122122222111111222112121112121222112121222112211221121211122121222111111111111111111111", "positions_angstrom": [[5.544, 5.028, 9.734], [6.033, 1.217, 6.158], [3.886, 8.082, 8.474], [1.955, 6.939, 13.044], [1.337, 10.325, 11.467], [0.944, 6.388, 11.862], [10.259, 0.482, 9.488], [4.653, 3.812, 10.264], [4.447, 2.524, 7.885], [1.002, 2.716, 5.122], [3.081, 3.187, 12.37], [8.821, 3.962, 11.874], [8.086, 0.843, 7.844], [1.638, 7.466, 9.656], [3.244, 1.565, 8.415], [6.092, 9.52, 7.691], [2.31, 4.772, 10.282], [9.304, 9.105, 7.893], [6.905, 5.936, 5.887], [1.547, 9.244, 5.725], [5.449, 5.414, 8.137], [9.769, 4.477, 8.354], [0.288, 3.91, 7.254], [2.596, 6.413, 5.848], [6.582, 10.452, 12.272], [10.462, 9.365, 5.446], [7.959, 9.938, 10.079], [6.982, 0.121, 6.861], [3.449, 6.39, 12.782], [5.206, 6.311, 10.709], [2.14, 1.703, 5.736], [9.039, 3.299, 9.174], [5.033, 6.508, 12.35], [4.805, 9.402, 8.662], [7.857, 9.764, 5.792], [7.409, 1.976, 10.784], [5.456, 8.118, 12.515], [8.753, 5.523, 7.664], [1.642, 5.239, 5.25], [3.149, 3.424, 10.8], [5.622, 3.816, 5.986], [9.032, 7.354, 5.83], [8.516, 5.862, 6.1], [7.811, 0.504, 11.321], [4.952, 2.414, 6.334], [0.158, 0.874, 11.03], [9.152, 8.893, 6.258], [4.192, 6.049, 5.829], [2.104, 0.169, 5.184], [2.278, 7.878, 5.143], [9.487, 4.816, 5.239], [2.849, 2.071, 9.884], [2.065, 8.557, 13.192], [5.515, 5.344, 6.501], [2.284, 7.912, 8.226], [5.235, 9.486, 10.21], [2.138, 6.531, 7.403], [2.01, 1.713, 7.372], [8.938, 10.363, 8.829], [2.306, 10.134, 12.734], [1.261, 5.981, 10.267], [8.138, 3.426, 10.54], [3.814, 0.082, 8.252], [1.738, 9.137, 7.329], [10.423, 5.457, 9.534], [9.293, 0.516, 11.987], [7.079, 4.62, 10.101], [3.922, 10.272, 12.356], [5.268, 9.553, 11.806], [0.465, 4.179, 5.664], [3.65, 2.209, 5.387], [6.075, 5.672, 13.196], [7.262, 10.158, 23.812], [2.014, 3.147, 23.829], [7.52, 8.429, 19.674], [2.014, 10.151, 23.817], [4.457, 6.644, 23.878], [2.282, 8.457, 19.763], [5.886, 3.147, 22.338], [9.701, 3.151, 23.875], [7.261, 3.154, 23.805], [0.641, 10.152, 22.346], [9.703, 6.654, 23.869], [0.908, 5.007, 18.203], [8.654, 10.088, 20.069], [0.898, 3.218, 20.182], [6.215, 5.184, 18.133], [4.868, 3.418, 18.221], [7.464, 5.016, 19.686], [2.014, 6.654, 23.828], [4.458, 3.142, 23.873], [0.643, 3.153, 22.354], [2.265, 4.968, 19.738], [6.402, 3.114, 19.891], [10.027, 4.902, 22.06], [4.859, 10.124, 18.17], [2.05, 8.399, 21.866], [5.297, 3.199, 16.349], [6.093, 10.079, 20.218], [4.05, 1.533, 18.315], [7.298, 8.401, 21.861], [10.22, 6.839, 18.359], [10.025, 8.403, 22.054], [3.43, 6.702, 20.103], [2.053, 4.904, 21.873], [8.556, 8.402, 23.443], [3.306, 1.394, 23.451], [7.366, 1.187, 19.712], [0.875, 6.724, 20.143], [7.3, 4.909, 21.857], [2.49, 1.47, 19.752], [4.457, 10.144, 23.876], [8.67, 6.67, 19.732], [9.703, 10.152, 23.869], [8.553, 1.402, 23.44], [7.297, 1.402, 21.854], [4.594, 10.146, 16.214], [6.148, 6.678, 20.226], [10.026, 1.405, 22.056], [4.77, 1.395, 22.054], [0.907, 10.147, 20.246], [10.28, 6.738, 16.307], [4.775, 4.898, 22.063], [3.306, 8.394, 23.451], [3.445, 3.305, 19.92], [4.811, 6.736, 18.634], [8.553, 4.902, 23.443], [10.108, 10.306, 18.631], [5.888, 10.148, 22.343], [8.829, 4.409, 18.379], [6.67, 0.636, 17.947], [0.916, 8.55, 18.228], [2.05, 1.406, 21.866], [4.774, 8.396, 22.06], [9.77, 0.292, 16.583], [7.263, 6.653, 23.822], [1.168, 1.364, 18.256], [0.644, 6.652, 22.351], [5.892, 6.648, 22.348], [3.309, 4.895, 23.456], [10.447, 3.154, 18.295], [6.154, 8.315, 18.148], [3.419, 10.134, 19.792], [3.578, 8.269, 18.064], [0.468, 3.316, 13.402], [2.128, 9.201, 15.959], [7.639, 4.194, 15.774], [0.521, 2.371, 11.233], [7.414, 9.722, 15.911], [10.496, 6.277, 15.046], [2.077, 0.565, 14.004], [10.082, 2.71, 16.31], [4.394, 1.904, 14.335], [9.576, 5.645, 14.297], [1.326, 6.487, 14.483], [8.342, 6.33, 12.064], [9.14, 1.732, 18.94], [8.288, 1.61, 15.227], [9.381, 1.52, 16.02], [8.916, 8.569, 18.102], [3.668, 5.085, 18.117]]}, "structure_after_r2SCAN": {"cell_angstrom": [10.5, 10.5, 29.0], "elements": "Si O O Si O O O O O O O O O O Si O O O O Si O Si O Si O O O Si O O Si O Si Si O O O O O Si O O Si Si Si Si Si O O O O O O Si Si O O O Si Si Si Si O O O O O O Si Si O O O O Hf O O Hf Hf O O Hf O O O O O Hf Hf O O Hf Hf O O Hf O O O O O Hf O O O Hf Hf Hf O O Hf O O O Hf O O O O O O O O Hf O Hf Hf Hf Hf O O O O O O O O Hf Hf Hf Hf O O O Ba Ba Ba O Ba B O O Ba O O Ba O O B O O", "tags": "10011111001101001000000010101101100110010001010000011001001111001111100122122122222111111222112121112121222112121222112211221121211122121222111111111111111111111", "positions_angstrom": [[5.568, 5.049, 9.731], [6.033, 1.217, 6.158], [3.886, 8.082, 8.474], [2.067, 7.018, 12.903], [1.463, 10.425, 11.182], [1.067, 6.336, 11.785], [10.27, 0.565, 9.395], [4.689, 3.836, 10.284], [4.447, 2.524, 7.885], [1.002, 2.716, 5.122], [2.972, 3.367, 12.283], [8.829, 4.107, 11.839], [8.086, 0.843, 7.844], [1.608, 7.5, 9.634], [3.244, 1.565, 8.415], [6.092, 9.52, 7.691], [2.376, 4.814, 10.05], [9.304, 9.105, 7.893], [6.905, 5.936, 5.887], [1.547, 9.244, 5.725], [5.449, 5.414, 8.137], [9.769, 4.477, 8.354], [0.288, 3.91, 7.254], [2.596, 6.413, 5.848], [6.686, 10.453, 12.257], [10.462, 9.365, 5.446], [8.015, 9.953, 10.07], [6.982, 0.121, 6.861], [3.549, 6.396, 12.766], [5.262, 6.365, 10.669], [2.14, 1.703, 5.736], [9.041, 3.306, 9.164], [5.112, 6.594, 12.305], [4.805, 9.402, 8.662], [7.857, 9.764, 5.792], [7.495, 2.003, 10.82], [5.431, 8.212, 12.492], [8.753, 5.523, 7.664], [1.642, 5.239, 5.25], [3.144, 3.495, 10.72], [5.622, 3.816, 5.986], [9.032, 7.354, 5.83], [8.516, 5.862, 6.1], [7.912, 0.523, 11.314], [4.952, 2.414, 6.334], [0.217, 0.953, 10.924], [9.152, 8.893, 6.258], [4.192, 6.049, 5.829], [2.104, 0.169, 5.184], [2.278, 7.878, 5.143], [9.487, 4.816, 5.239], [2.866, 2.101, 9.872], [2.205, 8.634, 12.847], [5.515, 5.344, 6.501], [2.284, 7.912, 8.226], [5.312, 9.497, 10.178], [2.138, 6.531, 7.403], [2.01, 1.713, 7.372], [8.96, 10.384, 8.808], [2.384, 10.246, 12.484], [1.299, 5.982, 10.186], [8.171, 3.471, 10.545], [3.814, 0.082, 8.252], [1.738, 9.137, 7.329], [10.422, 5.475, 9.516], [9.414, 0.478, 11.93], [7.098, 4.633, 10.062], [4.01, 10.454, 12.217], [5.33, 9.639, 11.766], [0.465, 4.179, 5.664], [3.65, 2.209, 5.387], [6.226, 5.825, 13.118], [7.113, 10.713, 23.336], [1.865, 3.702, 23.354], [7.367, 8.978, 19.219], [1.866, 10.706, 23.341], [4.309, 7.198, 23.402], [2.14, 8.994, 19.313], [5.738, 3.702, 21.862], [9.553, 3.705, 23.4], [7.113, 3.709, 23.33], [0.493, 10.707, 21.87], [9.554, 7.209, 23.393], [0.787, 5.54, 17.703], [8.507, 10.648, 19.593], [0.737, 3.768, 19.699], [6.078, 5.734, 17.668], [4.724, 3.958, 17.798], [7.315, 5.572, 19.219], [1.865, 7.209, 23.352], [4.309, 3.696, 23.397], [0.495, 3.708, 21.879], [2.122, 5.502, 19.264], [6.261, 3.666, 19.418], [9.878, 5.456, 21.584], [4.71, 10.657, 17.729], [1.902, 8.954, 21.39], [5.16, 3.713, 15.949], [5.945, 10.626, 19.739], [3.88, 2.064, 17.828], [7.15, 8.956, 21.385], [10.041, 7.331, 17.955], [9.876, 8.958, 21.578], [3.283, 7.232, 19.654], [1.904, 5.459, 21.397], [8.408, 8.957, 22.967], [3.157, 1.949, 22.975], [7.222, 1.736, 19.234], [0.726, 7.239, 19.681], [7.151, 5.464, 21.381], [2.327, 1.999, 19.276], [4.308, 10.699, 23.4], [8.509, 7.227, 19.323], [9.554, 10.707, 23.393], [8.404, 1.957, 22.964], [7.148, 1.957, 21.378], [4.48, 10.552, 15.777], [5.998, 7.224, 19.761], [9.877, 1.96, 21.58], [4.622, 1.95, 21.578], [0.776, 10.726, 19.774], [10.141, 7.333, 15.884], [4.627, 5.453, 21.587], [3.157, 8.948, 22.976], [3.293, 3.835, 19.463], [4.668, 7.263, 18.187], [8.405, 5.456, 22.967], [9.963, 10.84, 18.172], [5.739, 10.702, 21.867], [8.732, 5.032, 17.939], [6.52, 1.174, 17.479], [0.742, 9.068, 17.821], [1.901, 1.961, 21.39], [4.625, 8.95, 21.584], [9.602, 0.772, 16.146], [7.115, 7.208, 23.346], [1.014, 1.918, 17.773], [0.496, 7.207, 21.875], [5.744, 7.203, 21.872], [3.16, 5.45, 22.98], [10.296, 3.694, 17.819], [6.012, 8.84, 17.688], [3.275, 10.673, 19.338], [3.432, 8.797, 17.64], [0.453, 3.548, 13.295], [1.966, 9.378, 15.582], [7.445, 4.64, 15.254], [0.476, 2.466, 11.14], [7.317, 10.084, 15.521], [10.46, 6.667, 14.746], [2.003, 0.662, 13.717], [9.868, 3.177, 15.857], [4.308, 2.123, 14.209], [9.591, 6.006, 13.973], [1.361, 6.734, 14.341], [8.437, 6.529, 11.738], [8.978, 2.299, 18.457], [8.102, 2.02, 14.761], [9.176, 1.973, 15.574], [8.76, 9.088, 17.66], [3.525, 5.623, 17.659]]}, "run_times": ["melt and quench of 2 cells with the learned potential PET-MAD, 64 runs (161 atoms): 2,412 to 5,776 s each on 4 vCPUs (AMD EPYC, Intel Xeon).", "r²SCAN relaxation, 127 runs (161 atoms): 145 to 1,361 s each on 16 vCPUs (AMD EPYC, Intel Xeon).", "HSE06 single point, 4 runs (161 atoms): 415 to 1,049 s each on 16 vCPUs (AMD EPYC, Intel Xeon)."]}